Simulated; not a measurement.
{"formula": "PrMnGe", "space_group": "P4/nmm", "property": "magnetic ground state among collinear orders", "method": {"name": "r²SCAN", "program": "our DFT code", "known_error": "On metals of V to Ni other than oxides and halides in our tests, it told rightly whether a magnet has a net moment or is an antiferromagnet in 82 of 96, made strong magnets' net moments 14% too large on average, and gave moments to 13 of 22 that have no magnetic order. Its competing phases and elements may have used one too. Put on one zero, their energies agreed within 0.13 meV per atom in nine of ten, but about one magnetic run in fifty ended in another state."}, "notes": ["The moments are spins alone, and a site's is that within a sphere whose radius is about 0.4 of its atom's shortest bond.", "Pr is calculated as trivalent, with its 4f electrons held in the core, so their moment and levels are left out. Its PAW file is pslibrary's, regenerated with an added f projector that was set by agreement with VASP.", "r²SCAN can give a metal moments that are too large, or that the real one lacks, and can choose the wrong order.", "r²SCAN's large moments on Mn made several metals' volumes over 5% too large in our tests."], "caution": "Some of these results are doubtful; see the notes after them.", "structure": {"origin_choice": 2, "cell": {"a": 4.203, "c": 7.51}, "sites": [["Pr", "2c", 0.25, 0.25, 0.3491], ["Mn", "2a", 0.75, 0.25, 0], ["Ge", "2c", 0.25, 0.25, 0.787]], "relaxed_in": "r²SCAN", "starting_structure": "a calculated one from the Materials Project"}, "values": {"magnetic_order_without_4f_moments": "antiferromagnetic", "kind_of_order_is_decided_in_this_method": true, "net_moment_without_4f_moments_μB_per_formula_unit": 0.0, "site_moments_without_4f_moments_μB": {"Mn": [3.92, -3.92]}, "list_of_orders": [{"order": "the ground state's order (spins opposed in all of the Mn–Mn pairs at 3.01 Å, none at 4.25 Å and none at 7.48 Å)", "energy_meV_per_magnetic_atom": -138}, {"order": "spins opposed in all of the Mn–Mn pairs at 3.01 Å, none at 4.25 Å and half at 7.48 Å", "energy_meV_per_magnetic_atom": -134}, {"order": "spins opposed in all of the Mn–Mn pairs at 3.01 Å, none at 4.25 Å and all at 7.48 Å", "energy_meV_per_magnetic_atom": -127}, {"order": "spins opposed in half of the Mn–Mn pairs at 3.01 Å, half at 4.25 Å and all at 7.48 Å", "energy_meV_per_magnetic_atom": -58}, {"order": "parallel spins", "energy_meV_per_magnetic_atom": 0}]}, "ground_state": {"method": "r²SCAN", "program": "our DFT code", "energy_above_hull_meV_per_atom": 0}, "notes_on_the_results": {"notes": ["By their coarse meshes of k-points, the list's energies can be several meV off.", "Spins are opposed in all of the Mn–Mn pairs at 2.97 Å and in none at 4.20 Å. The spins form alternating (100) layers, 2.1 Å apart.", "This is the lowest state found from nine collinear starts. The list's distances and energies, per Mn, are from rougher runs with fewer k-points, on the structure relaxed from parallel spins. With the two compared states relaxed and with the full k-points, this state lies 170 meV per Mn below parallel spins. The list leaves out further states, from −32 up."]}}